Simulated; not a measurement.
{"formula": "K2Ag2NpSe4", "space_group": "C2/m", "property": "effective masses", "method": {"name": "r²SCAN+rVV10 without spin–orbit coupling or phonons, as the bare bands' conductivity masses, averaged over each edge's carriers at 300 K", "program": "The DFT code and BoltzTraP2 26.3.1", "known_error": "We have no test on magnets or on bands as narrow as its electrons', whose masses depend strongly on the functional, and whose real carriers often hop as small polarons."}, "notes": ["A carrier's mass is the harmonic mean over directions.", "The distance to the next band is the least at one k-point, among the states within 0.1 eV of the edge.", "The masses are averaged over magnetic domains.", "The moments are held in their order, which a real crystal may have lost at 300 K. Another order, even of nearly the same energy, can halve or double a heavy mass.", "In reality an actinide's 5f bands are much changed by spin–orbit coupling and by correlation, which are left out, so the figures for any edge that is made of them are only a rough guide.", "The remaining notes are on the crystal's structure and ground state.", "A partly filled 5f shell has several states in r²SCAN, and a calculation can end in one that is up to 0.1 eV per atom above the lowest, with another gap and another ranking of the magnetic orders.", "The ground state's moments on neptunium are the spins alone, without the orbital moments that spin–orbit coupling brings. The real moments on neptunium, and their order, may be quite different, or they may vanish.", "r²SCAN puts the filled 5f levels of neptunium too high and the empty ones too low, so the real gap may be much wider than r²SCAN's.", "r²SCAN+rVV10 can choose the wrong magnetic order, or give one to a crystal that really has none."], "caution": "Some of these results are doubtful; see the notes after them.", "structure": {"cell": {"a": 15.285, "b": 4.207, "c": 7.876, "beta": 110.7}, "sites": [["K", "4i", 0.1345, 0, 0.5718], ["Ag", "4i", 0.3174, 0, 0.016], ["Np", "2a", 0, 0, 0], ["Se", "4i", 0.195, 0, 0.2036], ["Se", "4i", 0.4905, 0, 0.2436]], "relaxed_in": "r²SCAN+rVV10", "starting_structure": "a calculated one from the Alexandria database"}, "values": {"electron_mass_mₑ": 6.8, "electron_masses_by_direction_mₑ": {"along b": 4.9, "at 5° from the normal to the bc plane": 5.6, "at 5° from c": 18}, "electron_density_of_states_mass_mₑ": 6.9, "effective_density_of_conduction_states_at_300_K_per_cm3": 4.6e+20, "distance_to_the_next_conduction_band_of_its_spin_eV": 0.0, "hole_mass_mₑ": 1.1, "hole_masses_by_direction_mₑ": {"along b": 0.41, "at 6° from a": 3.4, "at 6° from the normal to the ab plane": 14}, "hole_density_of_states_mass_mₑ": 2.1, "effective_density_of_valence_states_at_300_K_per_cm3": 7.7e+19, "distance_to_the_next_valence_band_of_its_spin_eV": 0.41}, "ground_state": {"method": "r²SCAN+rVV10", "program": "dft", "energy_above_hull_meV_per_atom": 0, "magnetic_order": "antiferromagnetic"}, "notes_on_the_results": {"notes": ["The gap of these bands, 0.70 eV, is well under HSE06's, 1.37, so their edges may be other states than the real ones, or have other shapes.", "The magnetic cell is twice as large as the crystal's primitive cell. That folds the bands, so the next band can be the same one, brought from another wavevector."]}, "run_times": {"this_property": ["r²SCAN+rVV10 single point with band energies, 5 runs (18 atoms, 100 k-points, spin-polarised): from 9.9 min (bands at 303 k-points) to 21 min (bands at 268 k-points) on 16 vCPUs, summing to 78 min.", "BoltzTraP2, band interpolation and Boltzmann transport (18 atoms, 10 bands, 607 irreducible k-points): 8 s on 4 vCPUs (AMD EPYC).", "Together these used 21 vCPU-hours."]}}